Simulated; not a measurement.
{"formula": "Rb3KCu2Sb2", "space_group": "Pm", "property": "Mössbauer parameters", "of": {"nucleus": "121Sb"}, "method": {"name": "r²SCAN+rVV10", "program": "dft", "known_error": "In our tests its isomer shifts missed 16 measured ones by 0.5 mm/s on average, and its quadrupole couplings missed 83 measured ones of various elements, three of them Sb's, by 10% in the median."}, "notes": ["The parameters are for atoms at rest. Velocities are for the γ ray of 37.13 keV. The coupling is eQVzz, for the ground level's tabulated quadrupole moment Q of −543 mb (Stone, IAEA, INDC(NDS)-0833, 2021). A site's number counts its element's sites in the structure's order.", "The isomer shift is against InSb, from the density at the nucleus by a straight line that is fitted to the measured shifts of 16 sites. In our tests that line put InSb itself at +0.47 mm/s, and not at zero. How well it ranks similar crystals hasn't been tested.", "Spin–orbit coupling is left out, which can move the gradients at and beside Sb. In our tests it moved some heavy elements' by next to nothing, and Bi's in Bi₂Se₃ by over half.", "The remaining notes are on the crystal's structure and ground state.", "The gap in r²SCAN+rVV10 is typically 20 to 30% too narrow, by our tests."], "values": {"sites": {"Sb1": {"isomer_shift_mm_per_s": 1.36, "quadrupole_coupling_mm_per_s": 1.24, "Vzz_1e21_V_per_m2": -2.82, "asymmetry": 0.1, "Vzz_axis": "at 82° to its shortest bond (to Cu)"}, "Sb2": {"isomer_shift_mm_per_s": 1.36, "quadrupole_coupling_mm_per_s": -0.93, "Vzz_1e21_V_per_m2": 2.12, "asymmetry": 0.06, "Vzz_axis": "at 53° to its shortest bond (to Cu)"}}, "mean_isomer_shift_mm_per_s": 1.36}, "structure": {"cell": {"a": 6.459, "b": 6.411, "c": 6.972, "beta": 108.09}, "sites": [["Rb", "1a", 0, 0, 0], ["Rb", "1a", 0.3469, 0, 0.6776], ["Rb", "1b", 0.0503, 0.5, 0.3326], ["K", "1b", 0.7116, 0.5, 0.6551], ["Cu", "2c", 0.5239, 0.246, 0.1709], ["Sb", "1a", 0.7591, 0, 0.4209], ["Sb", "1b", 0.3034, 0.5, 0.9189]], "relaxed_in": "r²SCAN+rVV10", "starting_structure": "a calculated one from the Open Quantum Materials Database"}, "ground_state": {"method": "r²SCAN+rVV10", "program": "dft", "energy_above_hull_meV_per_atom": 43, "magnetic_order": "none"}, "notes_on_the_results": {"notes": ["By Löwdin's projections, Sb1's valence shell holds 1.72 s and 4.61 p electrons, of which the p orbital along the axis of Vzz holds 1.63 electrons, and the two across it 1.49 each on average; Sb2's valence shell holds 1.72 s and 4.60 p electrons, of which the p orbital along the axis of Vzz holds 1.53 electrons, and the two across it 1.53 each on average. These counts move charge from anions to cations, so they compare only between sites with like neighbours, and to about 0.03 electron. In our tests an imbalance of under 0.2 electron followed the gradient poorly. In a few test crystals an s electron was worth about −19 mm/s of shift, and a p electron +1."]}, "run_times": {"this_property": ["r²SCAN+rVV10 single point with electric field gradients (8 atoms, 150 k-points): 57 s on 4 vCPUs (Intel Xeon).", "r²SCAN+rVV10 single point (8 atoms, 150 k-points): 74 s on 4 vCPUs (Intel Xeon).", "Together these used 8.7 vCPU-minutes."]}}